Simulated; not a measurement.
{"formula": "Mg3Au4Al", "space_group": "P4/mmm", "property": "Mössbauer parameters", "of": {"nucleus": "197Au"}, "method": {"name": "r²SCAN", "program": "dft", "known_error": "Those of linear gold(I) were 11 to 38% too small, and those of square-planar gold(III) up to 1.9 mm/s off, most of all where the measured one is near zero."}, "notes": ["Spin–orbit coupling is left out, which can move the gradients at and beside Au. In our tests it moved some heavy elements' by next to nothing, and Bi's in Bi₂Se₃ by over half.", "The line was fitted to shifts from −1.47 to +2.45 mm/s, so one outside that range may be further off."], "values": {"sites": {"Au": {"isomer_shift_mm_per_s": null, "quadrupole_splitting_mm_per_s": -0.34, "Vzz_1e21_V_per_m2": -3.13, "asymmetry": 0.25, "Vzz_axis": "at right angles to c"}}}, "structure": {"cell": {"a": 4.542, "c": 6.623}, "sites": [["Mg", "1a", 0, 0, 0], ["Mg", "1b", 0, 0, 0.5], ["Mg", "1c", 0.5, 0.5, 0], ["Au", "4i", 0, 0.5, 0.2606], ["Al", "1d", 0.5, 0.5, 0.5]], "relaxed_in": "r²SCAN", "starting_structure": "a calculated one from the Alexandria database"}, "ground_state": {"method": "r²SCAN", "program": "dft", "energy_above_hull_meV_per_atom": 17, "magnetic_order": "none"}, "notes_on_the_results": {"notes": ["The parameters are for atoms at rest. Velocities are for the γ ray of 77.3 keV. The splitting has the sign of eQVzz, for the ground level's tabulated quadrupole moment Q of +547 mb (Stone, IAEA, INDC(NDS)-0833, 2021).", "At Au the isomer shift comes out as +3.96 mm/s.", "At Au, a coarser mesh of k-points changes the quadrupole splitting by 0.02 mm/s.", "By Löwdin's projections in the DFT code, Au's d orbitals hold 9.77 electrons, and dxy + dx²−y² − (dxz + dyz)/2 − dz² is +0.03, with z along the axis of Vzz. These counts move charge from anions to cations, so they compare only between sites with like neighbours, and to about 0.03 electron. A positive imbalance makes Vzz more positive, but uneven p orbitals, which aren't counted, often outweigh it.", "The isomer shift is against a source in Pt, from the density at the nucleus by a straight line that is fitted to the measured shifts of 12 sites. It misses those by nearly a fifth of their range, so the shift isn't given as a value."]}, "run_times": {"this_property": ["r²SCAN single point with electric field gradients (8 atoms, 2,916 k-points): 81 s on 4 vCPUs (Intel Xeon).", "r²SCAN single point with electric field gradients on a coarser k-mesh as a check (8 atoms, 1,372 k-points): 36 s on 4 vCPUs (Intel Xeon).", "r²SCAN single point (8 atoms, 640 k-points): 19 s on 4 vCPUs (AMD EPYC).", "Together these used 9.1 vCPU-minutes."]}}